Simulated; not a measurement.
{"what": "Decomposition of Ru(acac)3 in the gas", "formula": "RuC15H21O6", "abbreviations": {"acac": "acetylacetonate, C5H7O2"}, "about": "The first step by which one uncharged molecule falls into two, in the gas, which competes with atomic layer deposition. Routes of several steps, chains of radicals, reactions between molecules and those on surfaces weren't searched, and any of them can be far faster. The molecule is a precursor, a co-reactant or a possible by-product of a cycle that deposits a conductor, and may never have been made. Formulas show which atoms are joined, and no multiple bonds.", "method": {"program": "The DFT code, in Gaussian basis sets, with all electrons and scalar relativity (X2C), but for the values that are marked as in plane waves.", "search": "The learned potential OrbMol-v2 searched each species' shapes, conformers and spins. It also ranked the breaking of every bond outside a ring, and the usual eliminations, in which an atom or group moves through a ring of up to six to another that then leaves. It sought the saddles of up to six with low products. DFT followed the loss of each ligand from a metal, and what the potential found likeliest of the rest. Retro-ene steps, those that break two bonds of a ring, and most within one alkyl group weren't searched.", "structures": "The lowest few forms of each low spin, and the saddles, were relaxed in PBE0-D3(BJ), which also gave the harmonic vibrations. That used x2c-TZVPPall on C and H, and the energies' basis on other atoms.", "energies": "Single points on those structures, each with a search for lower electronic states, in x2c-TZVPPall (quadruple zeta from K on) with added diffuse functions, and with no counterpoise correction. Open shells are unrestricted, and so is a singlet where that lowers it. Each species has the spin that is lowest in ωB97M-V, which is the main method, and a saddle has the molecule's. ωB97M(2) is a double hybrid, which can fail badly for a partly filled d shell.", "plane_waves": "Four functionals that are used on metals' surfaces are shown for comparison, and enter no rate. They are PAW single points on the same structures and spins, with 10 Å or more between periodic images, and cutoffs centred on 510 or 570 eV. RPBE has no dispersion, and optB88-vdW is close kin to rev-vdW-DF2, so their agreement shows little.", "thermal_terms": "An ideal gas of rigid rotors with unscaled harmonic vibrations, in one conformer. The entropy of modes under about 100 cm⁻¹ is damped by Grimme's formula. All the methods share these terms, and the spin–orbit shift.", "charges_and_bond_orders": "Intrinsic charges come from the DFT code's own form of intrinsic atomic orbitals, and bond orders are Wiberg–Mayer indices in similar orbitals.", "rates": "A channel with a saddle has transition-state theory's rate, with no tunnelling. One without is a rough ceiling, as no path was calculated: the equilibrium constant, times the rate at which its products would rejoin at every collision of hard spheres 5 Å across. That ceiling and kT/h cap every channel. A barrier to rejoining, a change of spin or the need to line up can make the real rate lower by powers of ten. Each is then slowed to 100 Pa of N2 by Lindemann and Hinshelwood's formula, with strong collisions and harmonic states. They're forward rates alone, and an error of 10 kJ/mol changes one 8-fold at 300 °C. The shared entropies' error can be tenfold too, and isn't in the spread."}, "check_against_measurements": "On 36 measured main-group bond enthalpies (nearly all to H, halogens or alkyls, and none of them to Ga or In), ωB97M-V is off by a mean of 10 kJ/mol (3.1%), and passes the marks that were set beforehand. On 30 measured transition metals' bond enthalpies (nearly all to F, Cl or methyl, and none of them to Zr or Hf), ωB97M-V is off by a mean of 18 kJ/mol (4.8%), and passes the marks that were set beforehand. A check on 9 measured activation energies (of β-hydride elimination from alkyls of B, Al and Ga, and of the decay of SiH4, Si2H6 and GeH4) missed its marks, as only 5 gave a saddle in PBE0. With ωB97M-V added for such saddles, 9 of the same cases give one, and ωB97M-V is off by a mean of 10 kJ/mol (6.3%), and most on Si2H6, whose saddle lies under its products. Its changes between like molecules are 83% off, and too few are clear for a verdict. Those had too few cases like this molecule's fastest channel to check it. Against 5 measured rates of silanes' and aluminium alkyls' eliminations at high pressure, the rates were off by a mean factor of 18.1 in ωB97M-V, 19.8 in PBE0-D3(BJ) and 86.0 in r²SCAN-D4. As free-energy barriers, in ωB97M-V, 8 differences between them of over 0.2 eV (0.68 on average) were 29% off, and 100% had the right sign. So ωB97M-V missed our pass mark (tenfold, with differences under 50% off and 85% right in sign). No transition metal's rate was checked, nor the slowing at low pressure.", "searched": {"starts_of_the_molecule": 50, "channels_ranked_by_the_learned_potential": 8, "saddles_sought": 1, "saddles_that_it_found": 1}, "channels": [{"reaction": "Ru(acac)3 → Ru(CH3C(O)CHCO)(acac)2 + CH3", "how": "a covalent bond breaks", "products_less_the_molecule": {"enthalpy_at_298_K_kJ_per_mol": {"ωB97M-V": 266.7, "PBE0-D3(BJ)": 262.7, "r²SCAN-D4": 233.8, "ωB97M(2)": 249.5}, "agreement": "They agree on its sign, and span 33 kJ/mol, or 12% of ωB97M-V's.", "the_same_in_plane_waves": {"rev-vdW-DF2": 234.5, "r²SCAN+rVV10": 233.5, "optB88-vdW": 235.0, "RPBE": 209.0}, "spin–orbit_shift_within_those_kJ_per_mol (self-consistent two-component PBE0's)": 1.5, "PBE0-D3(BJ)_entropy_at_298_K_and_1_bar_J_per_mol_K": 154}, "ceiling_on_the_forward_rate_at_300_°C": {"log10_per_s_in_100_Pa_of_N2": {"ωB97M-V": -6.1, "PBE0-D3(BJ)": -5.7, "r²SCAN-D4": -3.1, "ωB97M(2)": -4.5}, "in_ωB97M-V": {"at_high_pressure": {"log10_per_s": -6.1, "Arrhenius_energy_kJ_per_mol": 269, "log10_of_the_prefactor_per_s": 18.4}, "log10_of_the_share_of_10_Pa_of_this_reactant_that_this_step_alone_would_split_at_equilibrium": -6.0}}}, {"reaction": "Ru(acac)3 → Ru(acac)2 + acac", "how": "a ligand leaves the metal", "products_less_the_molecule": {"enthalpy_at_298_K_kJ_per_mol": {"ωB97M-V": 312.3, "PBE0-D3(BJ)": 303.7, "r²SCAN-D4": 325.0, "ωB97M(2)": 340.5}, "agreement": "They agree on its sign, and span 37 kJ/mol, or 12% of ωB97M-V's.", "the_same_in_plane_waves": {"rev-vdW-DF2": 336.6, "r²SCAN+rVV10": 328.0, "optB88-vdW": 338.6, "RPBE": 248.3}, "spin–orbit_shift_within_those_kJ_per_mol (self-consistent two-component PBE0's)": 0.2, "PBE0-D3(BJ)_entropy_at_298_K_and_1_bar_J_per_mol_K": 223}, "ceiling_on_the_forward_rate_at_300_°C": {"log10_per_s_in_100_Pa_of_N2": {"ωB97M-V": -6.9, "PBE0-D3(BJ)": -6.1, "r²SCAN-D4": -8.1, "ωB97M(2)": -9.5}, "in_ωB97M-V": {"at_high_pressure": {"log10_per_s": -6.9, "Arrhenius_energy_kJ_per_mol": 314, "log10_of_the_prefactor_per_s": 21.7}, "log10_of_the_share_of_10_Pa_of_this_reactant_that_this_step_alone_would_split_at_equilibrium": -6.3}}}, {"reaction": "Ru(acac)3 → Ru(acac)2(CH3) + CH3C(O)CHCO", "how": "C moves from C to Ru, in a form in which a ligand has partly or wholly let go of the metal", "products_less_the_molecule": {"enthalpy_at_298_K_kJ_per_mol": {"ωB97M-V": 238.2, "PBE0-D3(BJ)": 232.5, "r²SCAN-D4": 240.8, "ωB97M(2)": 244.5}, "agreement": "They agree on its sign, and span 12 kJ/mol, or 5% of ωB97M-V's.", "the_same_in_plane_waves": {"rev-vdW-DF2": 227.5, "r²SCAN+rVV10": 244.8, "optB88-vdW": 230.4, "RPBE": 158.8}, "spin–orbit_shift_within_those_kJ_per_mol (self-consistent two-component PBE0's)": 0.4, "PBE0-D3(BJ)_entropy_at_298_K_and_1_bar_J_per_mol_K": 223}, "saddle": {"notes": "It's the lowest of 32 tries with the learned potential, refined in ωB97M-V. It was followed downhill to both sides in ωB97M-V. At the saddle these bonds of the molecule are already open: Ru–O (3.12 Å). So it may join an isomer of the molecule to a complex of the products. The opening's own barrier wasn't calculated, which makes the rate a ceiling for this route, and another molecule's saddle may be of another kind. PBE0-D3(BJ) gave no saddle, so for this barrier the molecule's structure and vibrations are ωB97M-V's too.", "over_the_molecule": {"enthalpy_at_298_K_kJ_per_mol": {"ωB97M-V": 246.3, "PBE0-D3(BJ)": 235.8, "r²SCAN-D4": 207.6, "ωB97M(2)": 230.6}, "agreement": "They agree on its sign, and span 39 kJ/mol, or 16% of ωB97M-V's.", "the_same_in_plane_waves": {"rev-vdW-DF2": 193.8, "r²SCAN+rVV10": 204.5, "optB88-vdW": 192.6, "RPBE": 207.9}, "spin–orbit_shift_within_those_kJ_per_mol (self-consistent two-component PBE0's)": 0.6, "ωB97M-V_entropy_at_298_K_and_1_bar_J_per_mol_K": 1}, "in_ωB97M-V": {"imaginary_wavenumber_cm⁻¹": 124, "breaking": [{"bond": "C–C", "length_Å": 2.327, "PBE0_order": 0.19}, {"bond": "Ru–O", "length_Å": 3.125, "PBE0_order": 0.14}], "forming": [{"bond": "Ru–C", "length_Å": 2.169, "PBE0_order": 0.65}], "atoms_Å": "Ru 0.000 0.000 0.000; C 1.675 -0.477 -1.293; H 1.708 -1.191 -2.109; H 1.808 0.518 -1.713; H 2.479 -0.688 -0.592; C 0.114 -2.186 -1.056; O -0.386 -2.274 -2.109; C 0.605 -2.979 -0.016; H 0.663 -4.040 -0.207; C 0.915 -2.422 1.209; C 1.414 -3.263 2.344; H 1.519 -4.308 2.063; H 0.719 -3.179 3.179; H 2.376 -2.876 2.677; O 0.795 -1.177 1.443; C -2.104 2.624 2.758; H -1.905 3.620 3.146; H -2.269 1.937 3.587; H -3.015 2.639 2.161; C -0.976 2.102 1.912; O -1.178 0.955 1.410; C 0.179 2.866 1.757; H 0.220 3.822 2.256; C 1.330 2.437 1.086; C 2.562 3.300 1.121; H 2.408 4.219 1.680; H 3.376 2.732 1.571; H 2.856 3.537 0.099; O 1.472 1.358 0.443; C -3.923 -1.694 -0.529; H -3.683 -2.671 -0.950; H -4.820 -1.310 -1.006; H -4.096 -1.828 0.538; C -2.740 -0.790 -0.725; O -1.724 -1.106 -0.043; C -2.837 0.276 -1.631; H -3.775 0.386 -2.152; C -1.834 1.191 -1.938; C -2.087 2.246 -2.976; H -1.891 3.226 -2.542; H -1.382 2.106 -3.796; H -3.102 2.211 -3.362; O -0.670 1.241 -1.420"}}, "ceiling_on_the_forward_rate_at_300_°C": {"log10_per_s_in_100_Pa_of_N2": {"ωB97M-V": -9.1, "PBE0-D3(BJ)": -8.2, "r²SCAN-D4": -5.6, "ωB97M(2)": -7.7}, "in_ωB97M-V": {"at_high_pressure": {"log10_per_s": -9.1, "Arrhenius_energy_kJ_per_mol": 254, "log10_of_the_prefactor_per_s": 14.0}, "log10_of_the_share_of_10_Pa_of_this_reactant_that_this_step_alone_would_split_at_equilibrium": -2.9}}}], "these_channels_together": {"conditions": "10 Pa of the vapour in 100 Pa of N2. In ωB97M-V at 300 °C the fastest is Ru(acac)3 → Ru(CH3C(O)CHCO)(acac)2 + CH3, which has only a ceiling. It's for single molecules, with no oligomer counted.", "fastest_of_them_at_300_°C": "the same in every method", "log10_of_the_ceiling_on_the_forward_rate_per_s": {"100 °C": {"ωB97M-V": -19.2, "PBE0-D3(BJ)": -18.6, "r²SCAN-D4": -14.5, "ωB97M(2)": -16.7}, "200 °C": {"ωB97M-V": -11.2, "PBE0-D3(BJ)": -10.8, "r²SCAN-D4": -7.6, "ωB97M(2)": -9.3}, "300 °C": {"ωB97M-V": -6.0, "PBE0-D3(BJ)": -5.6, "r²SCAN-D4": -3.1, "ωB97M(2)": -4.5}, "400 °C": {"ωB97M-V": -2.2, "PBE0-D3(BJ)": -1.7, "r²SCAN-D4": 0.1, "ωB97M(2)": -1.1}}, "spread_across_methods_in_powers_of_ten": {"100 °C": 4.6, "200 °C": 3.6, "300 °C": 2.9, "400 °C": 2.4}, "°C_at_which_the_ceiling_on_the_forward_rate_reaches_0.01_per_s": {"ωB97M-V": 405, "PBE0-D3(BJ)": 390, "r²SCAN-D4": 330, "ωB97M(2)": 370}, "°C_at_which_Ru(acac)3 → Ru(CH3C(O)CHCO)(acac)2 + CH3_alone_would_split_1%_of_10_Pa_of_its_reactant_at_equilibrium": {"ωB97M-V": 575, "PBE0-D3(BJ)": 565, "r²SCAN-D4": 475, "ωB97M(2)": 520}}, "species": [{"species": "Ru(acac)3", "spin_in_ωB97M-V": "doublet", "spins_relaxed_in_DFT": ["doublet"], "in_PBE0-D3(BJ)": {"ligands": [{"ligand": "acac", "count": 2, "distances_Å": {"Ru–O": [1.992, 2.015]}, "summed_bond_order": 0.89, "intrinsic_charge_e": -0.42}, {"ligand": "acac", "count": 1, "distances_Å": {"Ru–O": [1.998, 1.998]}, "summed_bond_order": 0.92, "intrinsic_charge_e": -0.43}], "centre's_charge_e": {"intrinsic": 1.28, "Bader": 1.72}, "dipole_moment_D": 0.67, "highest_filled_level_eV": -5.44, "orbital_gap_eV": 3.17, "zero_point_energy_kJ_per_mol": 894.8, "entropy_at_298_K_J_per_mol_K": 703, "atoms_Å": "Ru 0.000 0.000 0.000; C 2.706 -2.403 -2.269; H 3.409 -3.185 -1.990; H 2.011 -2.786 -3.017; H 3.251 -1.575 -2.728; C 1.932 -1.884 -1.095; O 1.030 -1.051 -1.376; C 2.235 -2.360 0.191; H 3.032 -3.085 0.270; C 1.541 -2.052 1.355; C 1.905 -2.736 2.637; H 2.748 -3.414 2.519; H 1.041 -3.293 3.004; H 2.145 -1.983 3.389; O 0.571 -1.234 1.456; C -1.582 2.594 2.979; H -1.155 3.433 3.525; H -1.912 1.832 3.689; H -2.466 2.928 2.432; C -0.608 1.981 2.019; O -1.076 1.018 1.341; C 0.690 2.493 1.944; H 0.921 3.325 2.593; C 1.722 2.040 1.116; C 3.055 2.724 1.166; H 3.081 3.528 1.899; H 3.827 1.990 1.405; H 3.287 3.127 0.179; O 1.656 1.078 0.293; C -3.827 -1.668 -0.908; H -3.511 -2.658 -1.242; H -4.654 -1.322 -1.525; H -4.165 -1.768 0.125; C -2.654 -0.735 -0.948; O -1.634 -1.134 -0.327; C -2.757 0.465 -1.669; H -3.699 0.663 -2.160; C -1.728 1.375 -1.883; C -1.957 2.553 -2.779; H -1.737 3.470 -2.228; H -1.259 2.507 -3.617; H -2.975 2.593 -3.159; O -0.552 1.305 -1.401"}}, {"species": "Ru(acac)2", "spin_in_ωB97M-V": "triplet", "spins_relaxed_in_DFT": ["singlet", "triplet", "quintet"], "other_low_spins'_electronic_energies_over_it_kJ_per_mol": {"singlet": {"ωB97M-V": 56.6, "PBE0-D3(BJ)": 67.1, "r²SCAN-D4": 74.4, "ωB97M(2)": 48.7}}, "in_PBE0-D3(BJ)": {"ligands": [{"ligand": "acac", "count": 2, "distances_Å": {"Ru–O": [1.992, 1.992]}, "summed_bond_order": 0.92, "intrinsic_charge_e": -0.49}], "centre's_charge_e": {"intrinsic": 0.98, "Bader": 1.27}, "atoms_Å": "Ru 0.000 0.000 0.000; C -1.459 2.845 2.835; H -2.397 2.953 3.374; H -0.638 2.761 3.549; H -1.277 3.743 2.241; C -1.454 1.649 1.934; O -0.375 1.476 1.284; C -2.583 0.831 1.863; H -3.431 1.103 2.476; C -2.709 -0.309 1.067; C -3.984 -1.094 1.090; H -3.768 -2.123 1.384; H -4.402 -1.130 0.082; H -4.719 -0.670 1.770; O -1.814 -0.770 0.291; C 3.984 1.095 -1.091; H 4.394 1.147 -0.080; H 4.724 0.662 -1.760; H 3.768 2.119 -1.403; C 2.710 0.308 -1.066; O 1.814 0.770 -0.291; C 2.585 -0.832 -1.861; H 3.432 -1.105 -2.473; C 1.455 -1.650 -1.932; C 1.460 -2.847 -2.833; H 0.644 -2.758 -3.553; H 2.402 -2.960 -3.366; H 1.269 -3.743 -2.240; O 0.375 -1.476 -1.285"}}, {"species": "acac", "spin_in_ωB97M-V": "doublet", "in_PBE0-D3(BJ)": {"bond_lengths_Å": {"C–H": [1.08, 1.09], "C–C": [1.46, 1.5], "C–O": [1.22]}, "atoms_Å": "C 0.000 0.000 0.000; H -0.935 0.480 0.280; H 0.037 -1.022 0.381; H 0.848 0.515 0.453; C 0.118 0.008 -1.492; O -0.749 0.499 -2.202; C 1.276 -0.571 -2.166; H 1.235 -0.497 -3.248; C 2.431 -1.211 -1.556; C 3.485 -1.723 -2.500; H 3.055 -2.457 -3.186; H 4.295 -2.178 -1.937; H 3.875 -0.906 -3.112; O 2.542 -1.328 -0.346"}}, {"species": "Ru(CH3C(O)CHCO)(acac)2", "spin_in_ωB97M-V": "singlet", "spins_relaxed_in_DFT": ["singlet", "triplet"], "in_PBE0-D3(BJ)": {"ligands": [{"ligand": "acac", "count": 1, "distances_Å": {"Ru–O": [1.979, 2.027]}, "summed_bond_order": 0.91, "intrinsic_charge_e": -0.38}, {"ligand": "acac", "count": 1, "distances_Å": {"Ru–O": [2.002, 2.031]}, "summed_bond_order": 0.86, "intrinsic_charge_e": -0.42}, {"ligand": "CH3C(O)CHCO", "count": 1, "distances_Å": {"Ru–C": [1.952], "Ru–O": [2.079, 2.17]}, "summed_bond_order": 1.56, "intrinsic_charge_e": -0.33}], "centre's_charge_e": {"intrinsic": 1.14, "Bader": 1.53}, "atoms_Å": "Ru 0.000 0.000 0.000; C -3.541 -1.155 -2.113; H -3.308 -2.202 -2.318; H -4.596 -1.069 -1.858; H -3.335 -0.593 -3.024; C -2.646 -0.666 -1.013; O -1.425 -0.605 -1.309; C -3.213 -0.339 0.230; H -4.285 -0.437 0.316; C -2.531 0.065 1.371; C -3.300 0.341 2.626; H -2.899 -0.272 3.436; H -3.151 1.385 2.909; H -4.363 0.145 2.512; O -1.274 0.237 1.496; C 0.994 -3.804 1.634; H -0.018 -4.089 1.927; H 1.697 -4.119 2.402; H 1.218 -4.324 0.701; C 1.038 -2.326 1.392; O 0.206 -1.923 0.518; C 1.945 -1.546 2.104; H 2.580 -2.064 2.807; C 2.109 -0.156 2.012; C 3.135 0.511 2.879; H 2.638 1.246 3.516; H 3.678 -0.197 3.501; H 3.839 1.055 2.247; O 1.465 0.624 1.260; C -0.454 4.026 -1.447; H 0.006 4.449 -2.338; H -1.540 4.083 -1.532; H -0.164 4.619 -0.578; C -0.047 2.610 -1.229; O -0.602 1.969 -0.288; C 0.920 1.948 -1.997; H 1.479 2.356 -2.825; C 1.042 0.677 -1.505; O 1.519 -0.436 -1.488"}}, {"species": "CH3", "spin_in_ωB97M-V": "doublet", "in_PBE0-D3(BJ)": {"bond_lengths_Å": {"C–H": [1.08]}, "atoms_Å": "C 0.000 0.000 0.000; H 0.208 0.568 0.894; H -0.318 -1.029 0.076; H 0.110 0.460 -0.970"}}, {"species": "Ru(acac)2(CH3)", "spin_in_ωB97M-V": "doublet", "spins_relaxed_in_DFT": ["doublet", "quartet"], "in_PBE0-D3(BJ)": {"ligands": [{"ligand": "CH3", "count": 1, "distances_Å": {"Ru–C": [2.016]}, "summed_bond_order": 0.97, "intrinsic_charge_e": -0.14}, {"ligand": "acac", "count": 2, "distances_Å": {"Ru–O": [1.995, 1.995]}, "summed_bond_order": 0.92, "intrinsic_charge_e": -0.45}], "centre's_charge_e": {"intrinsic": 1.05, "Bader": 1.36}, "atoms_Å": "Ru 0.000 0.000 0.000; C -1.255 0.553 -1.478; H -1.312 -0.243 -2.222; H -0.850 1.458 -1.938; H -2.239 0.764 -1.056; C -0.944 -4.003 -1.126; H -0.053 -4.525 -0.771; H -1.817 -4.632 -0.966; H -0.809 -3.832 -2.196; C -1.057 -2.684 -0.426; O -0.066 -1.906 -0.585; C -2.178 -2.412 0.361; H -2.943 -3.173 0.412; C -2.333 -1.291 1.180; C -3.511 -1.202 2.101; H -4.062 -0.283 1.893; H -3.157 -1.136 3.132; H -4.178 -2.056 2.004; O -1.524 -0.315 1.248; C 0.938 4.009 1.120; H 1.709 4.708 0.803; H 1.020 3.847 2.197; H -0.047 4.442 0.936; C 1.039 2.690 0.416; O 0.121 1.861 0.704; C 2.089 2.466 -0.478; H 2.784 3.279 -0.631; C 2.321 1.290 -1.198; C 3.505 1.207 -2.113; H 4.064 2.139 -2.153; H 3.168 0.940 -3.116; H 4.165 0.406 -1.773; O 1.603 0.244 -1.160"}}, {"species": "CH3C(O)CHCO", "spin_in_ωB97M-V": "singlet", "in_PBE0-D3(BJ)": {"bond_lengths_Å": {"C–H": [1.08, 1.09], "C–C": [1.32, 1.47, 1.51], "C–O": [1.15, 1.21]}, "atoms_Å": "C 0.000 0.000 0.000; H -0.542 -0.841 -0.424; H 0.526 0.530 -0.798; H 0.750 -0.366 0.705; C -0.971 0.925 0.684; O -2.165 0.742 0.661; C -0.413 2.088 1.390; H -1.083 2.780 1.883; C 0.881 2.327 1.450; O 2.015 2.519 1.491"}}], "relaxed_again_in_plane_waves": {"method": "From the same search, relaxed in rev-vdW-DF2 with the spin held, and with vibrations by finite differences. Its entropy is harmonic, at 1 bar, with softer modes raised to 50 cm⁻¹.", "species": [{"species": "Ru(acac)3", "in_rev-vdW-DF2": {"spin": "doublet", "entropy_at_298_K_J_per_mol_K": 751, "wavenumbers_cm⁻¹_(imaginary_as_negative)": "27 34 35 40 48 52 53 58 68 77 86 87 166 168 169 182 183 190 203 224 226 236 242 251 254 272 276 306 329 348 416 422 430 437 457 460 532 533 534 603 618 629 641 646 650 668 672 679 766 768 771 921 922 925 934 936 937 1002 1002 1002 1006 1009 1010 1012 1014 1015 1016 1016 1016 1185 1186 1187 1255 1257 1262 1346 1346 1347 1348 1348 1350 1355 1389 1398 1419 1420 1420 1421 1421 1421 1424 1424 1426 1439 1444 1449 1499 1501 1507 1512 1523 1534 2951 2951 2951 2952 2953 2953 3007 3007 3007 3007 3011 3011 3048 3049 3049 3050 3050 3050 3103 3106 3106"}}]}, "run_times": ["search over shapes, conformers and spins, with the learned potential OrbMol-v2, 4 runs (29 to 43 atoms): 333 to 450 s each on 16 vCPUs (AMD EPYC, Intel Xeon).", "rev-vdW-DF2 relaxations and vibrations in plane waves, in the DFT code (43 atoms): 2,828 s on 32 vCPUs (AMD EPYC).", "single points in four functionals in plane waves, in the DFT code, 4 runs (43 atoms): 227 to 286 s each on 32 vCPUs (AMD EPYC).", "PBE0-D3(BJ) relaxations and vibrations, in the DFT code (43 atoms): 1,639 s on 32 vCPUs (AMD EPYC).", "single points in four functionals, with PBE0's charges and bond orders, in the DFT code, 3 runs (43 atoms): 375 to 503 s each on 32 vCPUs (AMD EPYC).", "survey of the ways to fall apart, with the learned potential OrbMol-v2 (43 atoms): 132 s on 16 vCPUs (Intel Xeon).", "PBE0 single points without and with spin–orbit coupling, in the DFT code, 6 runs (29 to 43 atoms): 69 to 497 s each on 16 vCPUs (AMD EPYC).", "PBE0-D3(BJ) relaxations and vibrations, in the DFT code, 3 runs (29 to 39 atoms): 943 to 1,714 s each on 16 vCPUs (AMD EPYC).", "single points in four functionals, with PBE0's charges and bond orders, in the DFT code, 4 runs (29 to 39 atoms): 503 to 945 s each on 16 vCPUs (AMD EPYC).", "single points in four functionals in plane waves, in the DFT code, 3 runs (29 to 39 atoms): 132 to 310 s each on 16 vCPUs (AMD EPYC).", "search over shapes, conformers and spins, with the learned potential OrbMol-v2, 3 runs (4 to 14 atoms): 16 to 24 s each on 4 vCPUs (AMD EPYC, Intel Xeon).", "PBE0-D3(BJ) relaxations and vibrations, in the DFT code, 3 runs (4 to 14 atoms): 8 to 58 s each on 4 vCPUs (AMD EPYC).", "single points in four functionals, with PBE0's charges and bond orders, in the DFT code, 3 runs (4 to 14 atoms): 8 to 64 s each on 4 vCPUs (AMD EPYC).", "PBE0 single points without and with spin–orbit coupling, in the DFT code, 3 runs (4 to 14 atoms): 3 to 105 s each on 4 vCPUs (AMD EPYC).", "single points in four functionals in plane waves, in the DFT code, 3 runs (4 to 14 atoms): 67 to 119 s each on 8 vCPUs (AMD EPYC).", "search for a saddle point, with the learned potential OrbMol-v2 (43 atoms): 1,556 s on 16 vCPUs (AMD EPYC).", "a PBE0-D3(BJ) saddle search, with no result as it ran out of memory: 885 s on 32 vCPUs (AMD EPYC).", "PBE0-D3(BJ) saddle search and vibrations, in the DFT code (43 atoms): 858 s on 60 vCPUs (Intel Xeon).", "ωB97M-V saddle search, relaxations and vibrations, in the DFT code (43 atoms): 693 s on one H200."]}